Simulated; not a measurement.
{"what": "The least recoil energy that knocks O off a surface, as in sputtering and in the ion step of plasma atomic layer etching", "surface": "α-cristobalite SiO₂(101) with 4.9 Si–H per nm²", "kick": "It's given to the O atom, along the outward normal.", "series": "Other records change the material, its ending, the modifier, its coverage, the kicked atoms or the angle.", "method": "Born–Oppenheimer molecular dynamics in plane-wave PAW DFT, with r²SCAN in VASP, a cutoff of 400 eV and no dipole correction. It has Γ alone, Gaussian smearing of 0.08 eV, whose free energy it follows, and the PAW files H, O and Si.", "search": "The kicked atoms are given one common velocity, and the rest start still, at 0 K. Velocity Verlet moves them on VASP's forces, with no thermostat and a time step that keeps each move under about 0.1 Å. As bonds stretch, the electrons are solved again from spin-polarised starts, and a lower state is taken. A trial near the threshold then goes back to about where that state became the lower. The energy that it still gains is added to the outward motion of the kicked atoms and their ligands. A trial ends once the leading atom has turned back, or has come clear, with whatever it carries, by 2.5 Å more than the covalent radii's sum and at least 4 Å, or by 0.8 Å less once it's over the whole slab and pulled by under 0.2 eV/Å. One that does neither in 1.6 ps or 700 steps, or that nears the slab's next image, counts as not leaving. One that is clear counts as leaving if it has energy to spare. That is its kinetic energy along the normal, less the binding that remains and the numerical drift of the total energy, of which a hot molecule, or one with atoms that weren't kicked, is charged only its rise's share. The binding comes from the slab and the fragment calculated apart, each neutral and as it stands. Kicks are tried until one that takes it off and one that doesn't lie within 6%. That assumes that a stronger kick never does less, which can fail where the atom runs into others or can take them with it. Where that seemed likely, a weaker kick was tried too.", "limits": "This is one site and one direction, and counts only the first flight. What leaves is taken to be neutral, and the electrons stay in their lowest state that was found. Their total spin is free to change, which a real flight may be too quick for, and would then cost more. There are no vibrations, which would spread the threshold, and no spin–orbit coupling, which would lower it for a heavy open-shell atom. It isn't the ion energy at which sputtering begins, since an ion passes on only part of its energy, and that has to be turned outwards.", "check_against_measurements": "Three thresholds in r²SCAN were checked against electron-beam damage. A threshold's largest part is the energy to free an atom, which was checked by 24 elements' cohesive energies, without zero-point or spin–orbit terms. In r²SCAN those are a mean of 0.36 eV (6%) off, and the differences between elements 0.51 eV (25%), of which 94% have the right sign. The three thresholds meet the marks that were set beforehand, and those differences miss theirs, of 20%. Neither check has a surface of this sort, so it's unchecked.", "slab": "H₁₆O₅₆Si₃₂, over 163 Å². The slab was cut from the bulk crystal, with two sheets of tetrahedra. Its lowest layers are held at the bulk's places, and their cut bonds are capped with H. Its top was annealed with the learned potential PET-MAD-S 1.6, and r²SCAN+rVV10 then chose among several forms. Its lattice is r²SCAN+rVV10's, from our DFT code. Its free atoms were relaxed in r²SCAN in VASP, to a largest force of 0.04 eV/Å.", "threshold_in_r²SCAN": {"eV": 12.2, "between_eV": [11.88, 12.53], "found": "as the middle of those two kicks, to within 2.7%", "the_O_leaves_just_above_it_as": "O", "ratio_to_the_frozen_removal_energy": 1.28}, "the_kicked_atoms": {"about": "In r²SCAN, before the kick. Bonds are judged by distance, up to 1.25 times the covalent radii's sum, but none is counted between a compound's cations, and only one for an H on a non-metal. Bader's charges scatter by about 0.1 e between like atoms.", "kicked_mass_Da": 16.0, "depth_of_the_O_under_the_highest_atom_Å": 1.34, "bonds_to_the_rest_Å": {"O–Si": [1.61, 1.62]}, "Bader_charges_e": {"the_kicked_O": -1.61, "mean_of_the_atoms_that_hold_it": {"Si": 3.16}}, "the_slab's_gap_on_these_k_points_eV": 7.44}, "frozen_removal_energy": {"about": "The energy to take the kicked atoms far away with every atom frozen, theirs and the slab's, as single points on the r²SCAN structure. The slab and the free atoms are each neutral, and each the lowest that a few starting spins led to. The other methods start from r²SCAN's electronic states, and only rVV10 has long-range dispersion. Nothing relaxes, so it's more than a desorption energy.", "eV": {"r²SCAN": 9.51, "r²SCAN+rVV10": 9.57, "PBEsol": 9.7, "RPBE": 8.79, "HSE06": 9.29}, "the_methods": "agree that it costs energy", "spread_eV": 0.91, "spread_%_of_r²SCAN's": 9.6, "moments_in_r²SCAN_μB": {"free O": 2, "the slab that is left": 0.0}}, "trials_in_r²SCAN": [{"kick_eV": 11.88, "outcome": "the O turned back", "after_fs": 53, "steps_calculated": 42, "highest_rise_Å": 2.36, "gained_by_changes_of_spin_state_eV": 0.01, "drift_of_the_total_energy_%_of_the_kick": 0.7}, {"kick_eV": 12.53, "outcome": "O leaves", "after_fs": 121, "steps_calculated": 111, "highest_rise_Å": 4.36, "kinetic_energy_along_the_normal_eV": 0.25, "binding_that_remains_eV": 0.02, "spare_eV": 0.18, "gained_by_changes_of_spin_state_eV": 0.05, "drift_of_the_total_energy_%_of_the_kick": 0.4}, {"kick_eV": 13.62, "outcome": "O leaves", "after_fs": 73, "steps_calculated": 65, "highest_rise_Å": 4.66, "kinetic_energy_along_the_normal_eV": 1.93, "binding_that_remains_eV": 0.01, "spare_eV": 1.85, "gained_by_changes_of_spin_state_eV": 0.07, "drift_of_the_total_energy_%_of_the_kick": 0.5}], "the_slowest_flight_that_left": {"about": "In r²SCAN, after the kick of 12.53 eV. The rise, the kinetic energy and the pull are along the normal, for the centre of mass of the kicked atoms with any ligands that hung on them, less any that have broken away. Their moment is that within the PAW spheres, which hold only part of it.", "columns": ["fs", "rise_Å", "kinetic_energy_eV", "the_cell's_potential_energy_eV", "pull_back_eV_per_Å", "moment_μB"], "rows": [[4.49, 0.54, 10.72, 1.79, 5.8, 0.0], [9.61, 1.07, 7.1, 5.07, 7.23, 0.0], [15.0, 1.51, 4.19, 7.53, 5.44, 0.41], [23.51, 2.01, 2.16, 9.38, 2.13, 1.13], [34.95, 2.51, 1.14, 9.99, 1.79, 1.22], [51.24, 3.0, 0.5, 10.54, 0.78, 1.33], [74.47, 3.51, 0.34, 9.34, 0.17, 1.48], [101.75, 4.02, 0.26, 9.7, 0.07, 1.55]], "hardest_pull_eV_per_Å": 7.25, "at_a_rise_of_Å": 0.98, "as_O_comes_clear": {"angle_from_the_normal_deg": 52, "kinetic_energy_of_its_sideways_motion_eV": 0.39, "kinetic_energy_of_the_slab_eV": 2.08, "largest_move_of_an_atom_of_the_slab_Å": 0.8}}, "least_energy_of_a_particle_that_could_give_the_kick": {"about": "By the kinematics of one elastic head-on collision, from the r²SCAN threshold. They hold only for one direct hit from behind the atom, as by an electron that has crossed a thin foil, and aren't thresholds for a plasma's ions.", "an_ion_eV": {"He": 19.1, "Ne": 12.4, "Ar": 14.9, "Kr": 22.7, "Xe": 31.5}, "an_electron_keV": 82.4}, "tests_of_the_method": {"The frozen removal energy in r²SCAN on a shifted 2×2 mesh": {"eV": 9.52, "difference_eV": 0.0, "difference_%": 0.0}}, "structure": {"about": "In Å, with atoms counted from 0.", "cell": [[12.857, 0.0, 0.0], [-2.052, 12.692, 0.0], [0.0, 0.0, 22.2]], "symbols": ["O", "O", "O", "O", "Si", "Si", "Si", "Si", "O", "O", "O", "O", "Si", "Si", "Si", "Si", "O", "O", "O", "O", "O", "O", "O", "O", "Si", "Si", "Si", "Si", "O", "O", "O", "O", "Si", "Si", "Si", "Si", "O", "O", "O", "O", "O", "O", "O", "O", "O", "O", "O", "O", "O", "O", "O", "O", "Si", "Si", "Si", "Si", "O", "O", "O", "O", "Si", "Si", "Si", "Si", "O", "O", "O", "O", "O", "O", "O", "O", "Si", "Si", "Si", "Si", "O", "O", "O", "O", "Si", "Si", "Si", "Si", "O", "O", "O", "O", "H", "H", "H", "H", "H", "H", "H", "H", "H", "H", "H", "H", "H", "H", "H", "H"], "positions": [[7.535, 10.621, 3.332], [5.86, 1.102, 3.332], [11.262, 7.448, 3.332], [2.133, 4.275, 3.332], [8.264, 12.061, 3.355], [6.589, 2.542, 3.355], [-0.866, 8.888, 3.355], [2.862, 5.715, 3.355], [9.266, 0.518, 3.774], [5.539, 3.691, 3.774], [10.942, 10.037, 3.774], [1.812, 6.864, 3.774], [3.929, 9.813, 3.843], [2.254, 0.294, 3.843], [7.656, 6.64, 3.843], [11.383, 3.467, 3.843], [5.402, 9.162, 3.898], [1.675, 12.335, 3.898], [9.129, 5.989, 3.898], [0.0, 2.816, 3.898], [4.058, 11.358, 4.29], [2.383, 1.84, 4.29], [7.785, 8.186, 4.29], [11.512, 5.013, 4.29], [6.907, 9.536, 4.345], [5.232, 0.017, 4.345], [10.634, 6.363, 4.345], [1.505, 3.19, 4.345], [9.48, 12.096, 4.414], [7.806, 2.577, 4.414], [0.351, 8.923, 4.414], [4.078, 5.75, 4.414], [9.103, 1.719, 4.848], [5.376, 4.893, 4.848], [10.778, 11.238, 4.848], [1.648, 8.065, 4.848], [2.952, 9.02, 4.86], [-0.776, 12.194, 4.861], [6.678, 5.847, 4.861], [10.406, 2.674, 4.861], [6.931, 10.148, 5.844], [5.255, 0.63, 5.843], [10.657, 6.976, 5.844], [1.528, 3.803, 5.843], [8.908, 1.139, 6.342], [5.18, 4.312, 6.342], [10.582, 10.658, 6.342], [1.453, 7.485, 6.341], [5.621, 8.46, 7.35], [1.894, 11.632, 7.349], [9.347, 5.286, 7.349], [0.217, 2.114, 7.349], [6.375, 9.889, 7.336], [4.699, 0.37, 7.336], [10.101, 6.716, 7.336], [0.972, 3.543, 7.336], [5.343, 11.059, 7.749], [3.667, 1.54, 7.748], [9.069, 7.887, 7.749], [-0.061, 4.713, 7.748], [9.502, 1.285, 7.839], [5.774, 4.458, 7.839], [-1.68, 10.804, 7.839], [2.047, 7.63, 7.839], [10.969, 0.618, 7.929], [7.241, 3.791, 7.928], [-0.213, 10.137, 7.928], [3.514, 6.964, 7.928], [2.191, 9.181, 8.273], [-1.535, 12.355, 8.272], [5.919, 6.009, 8.272], [9.647, 2.836, 8.273], [5.023, 7.353, 8.37], [1.296, 10.526, 8.37], [8.75, 4.18, 8.37], [12.478, 1.007, 8.37], [7.573, 9.915, 8.424], [5.897, 0.395, 8.424], [11.299, 6.741, 8.425], [2.169, 3.568, 8.424], [5.163, 12.242, 8.849], [3.488, 2.723, 8.849], [8.891, 9.07, 8.849], [-0.239, 5.896, 8.849], [8.51, 0.52, 8.857], [4.782, 3.693, 8.856], [10.185, 10.04, 8.857], [1.056, 6.865, 8.856], [8.755, 12.333, 2.0], [7.08, 2.814, 2.0], [-0.375, 9.16, 2.0], [3.353, 5.987, 2.0], [3.405, 9.703, 2.474], [1.73, 0.184, 2.474], [7.132, 6.53, 2.474], [10.859, 3.357, 2.474], [5.067, 7.866, 9.745], [1.339, 11.04, 9.745], [8.795, 4.693, 9.745], [12.524, 1.521, 9.745], [4.981, 11.697, 10.197], [3.306, 2.177, 10.196], [8.708, 8.524, 10.197], [-0.421, 5.35, 10.196]], "held_atoms": [0, 1, 2, 3, 4, 5, 6, 7, 8, 9, 10, 11, 12, 13, 14, 15, 16, 17, 18, 19, 20, 21, 22, 23, 24, 25, 26, 27, 28, 29, 30, 31, 88, 89, 90, 91, 92, 93, 94, 95], "kicked_atoms": [84], "direction_of_the_kick": [0, 0, 1], "moves_of_over_0.2_Å_by_the_end_of_the_trial_at_12.53_eV": {"O 44": [0.14, 0.1, -0.1], "O 48": [-0.09, 0.23, 0.33], "O 49": [0.33, 0.04, 0.33], "O 50": [0.19, -0.24, 0.1], "O 51": [-0.36, 0.02, 0.09], "Si 52": [0.11, 0.06, 0.16], "Si 53": [0.25, 0.03, 0.11], "Si 54": [0.08, -0.2, 0.04], "O 56": [0.39, 0.18, 0.2], "O 57": [0.29, 0.04, 0.1], "O 58": [0.06, -0.25, 0.09], "Si 61": [-0.09, 0.22, -0.03], "O 64": [-0.22, -0.06, 0.34], "O 65": [-0.12, 0.19, 0.05], "O 66": [0.16, 0.37, -0.14], "O 69": [-0.3, -0.01, 0.06], "O 70": [0.04, 0.23, -0.2], "O 71": [-0.31, -0.01, 0.37], "Si 74": [-0.14, 0.07, 0.16], "Si 75": [-0.21, 0.02, 0.18], "O 76": [0.24, -0.15, -0.05], "O 77": [0.35, 0.32, -0.08], "O 79": [-0.07, -0.29, 0.01], "Si 80": [0.47, 0.46, -0.13], "Si 82": [0.21, -0.12, -0.05], "O 84": [-1.84, -1.11, 4.35], "O 85": [-0.16, 0.36, 0.0], "O 86": [0.34, -0.29, -0.06], "H 96": [-0.13, -0.18, 0.16], "H 98": [-0.18, 0.2, 0.11], "H 100": [0.57, 0.56, -0.04], "H 101": [0.25, 0.11, -0.01]}}, "run_times": ["r²SCAN relaxation in VASP (104 atoms): 245 s on 32 vCPUs (AMD EPYC).", "single point in VASP (r²SCAN), 6 runs (103 to 104 atoms): 48 to 225 s each on 32 vCPUs (AMD EPYC, Intel Xeon).", "single points of a free atom or molecule in VASP, in several spin states (r²SCAN) (1 atoms): 37 s on 16 vCPUs (AMD EPYC).", "a leg of a r²SCAN trajectory in VASP, 8 runs (104 atoms): 1,700 to 4,696 s each on 32 vCPUs (AMD EPYC, Intel Xeon).", "single points in VASP (r²SCAN, r²SCAN+rVV10, PBEsol, RPBE), 2 runs (103 to 104 atoms): 134 to 145 s each on 32 vCPUs (AMD EPYC, Intel Xeon).", "single points of a free atom or molecule in VASP, in several spin states (r²SCAN, r²SCAN+rVV10, PBEsol, RPBE) (1 atoms): 45 s on 16 vCPUs (AMD EPYC).", "r²SCAN single point in VASP, with Bader's charges by critic2 (104 atoms): 113 s on 32 vCPUs (AMD EPYC).", "single points in VASP (r²SCAN, HSE06), 2 runs (103 to 104 atoms): 314 to 367 s each on 32 vCPUs (AMD EPYC).", "single points of a free atom or molecule in VASP, in several spin states (r²SCAN, HSE06) (1 atoms): 55 s on 16 vCPUs (AMD EPYC)."]}